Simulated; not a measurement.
{"formula": "La6ZnGa3", "space_group": "P2_1/m", "property": "electric field gradients and quadrupole couplings", "method": {"name": "r²SCAN", "program": "dft", "known_error": "In our tests on 74 crystals, 83 quadrupole couplings of various elements lay typically 10% from the measured ones, and within 25% four times in five, though small ones can be far off."}, "notes": ["The gradients are for atoms at rest. Vzz is the tensor's principal value of largest size. A coupling is the size of eQVzz/h, for the isotope's tabulated quadrupole moment Q (Stone, IAEA, INDC(NDS)-0833, 2021). A site's number counts its element's sites in the structure's order."], "caution": "Some of these results are doubtful; see the notes after them.", "structure": {"cell": {"a": 9.547, "b": 5.249, "c": 11.786, "beta": 106.32}, "sites": [["La", "2e", 0.021, 0.25, 0.4059], ["La", "2e", 0.2475, 0.25, 0.9953], ["La", "2e", 0.3836, 0.25, 0.3547], ["La", "2e", 0.3947, 0.25, 0.6178], ["La", "2e", 0.6549, 0.25, 0.1718], ["La", "2e", 0.8514, 0.25, 0.8238], ["Zn", "2e", 0.5494, 0.25, 0.8855], ["Ga", "2e", 0.1316, 0.25, 0.7189], ["Ga", "2e", 0.7279, 0.25, 0.5328], ["Ga", "2e", 0.9656, 0.25, 0.1155]], "relaxed_in": "r²SCAN", "starting_structure": "a calculated one from the Alexandria database"}, "values": {"sites": {"La1": {"Vzz_1e21_V_per_m2": -5.7, "asymmetry": 0.61, "isotope": "139La", "quadrupole_coupling_size_MHz": 28.4, "highest_NQR_line_MHz": 5.85}, "La2": {"Vzz_1e21_V_per_m2": -7.82, "asymmetry": 0.25, "isotope": "139La", "quadrupole_coupling_size_MHz": 38.9, "highest_NQR_line_MHz": 8.29}, "La3": {"Vzz_1e21_V_per_m2": 3.95, "asymmetry": 0.11, "isotope": "139La", "quadrupole_coupling_size_MHz": 19.7, "highest_NQR_line_MHz": 4.22}, "La4": {"Vzz_1e21_V_per_m2": -8.69, "asymmetry": 0.22, "isotope": "139La", "quadrupole_coupling_size_MHz": 43.3, "highest_NQR_line_MHz": 9.23}, "La5": {"Vzz_1e21_V_per_m2": 5.8, "asymmetry": 0.92, "isotope": "139La", "quadrupole_coupling_size_MHz": 28.9, "highest_NQR_line_MHz": 5.62}, "La6": {"Vzz_1e21_V_per_m2": 6.91, "asymmetry": 0.4, "isotope": "139La", "quadrupole_coupling_size_MHz": 34.4, "highest_NQR_line_MHz": 7.25}, "Zn": {"Vzz_1e21_V_per_m2": 1.87, "asymmetry": 0.91, "isotope": "67Zn", "quadrupole_coupling_size_MHz": 5.53, "highest_NQR_line_MHz": 1.48}, "Ga1": {"Vzz_1e21_V_per_m2": -2.58, "asymmetry": 0.12, "Vzz_axis": "towards a neighbouring La", "isotope": "69Ga", "quadrupole_coupling_size_MHz": 10.7, "highest_NQR_line_MHz": 5.34}, "Ga2": {"Vzz_1e21_V_per_m2": -4.04, "asymmetry": 0.6, "Vzz_axis": "along b", "isotope": "69Ga", "quadrupole_coupling_size_MHz": 16.7, "highest_NQR_line_MHz": 8.84}, "Ga3": {"Vzz_1e21_V_per_m2": -4.72, "asymmetry": 0.06, "Vzz_axis": "at 57° to its shortest bond (to La)", "isotope": "69Ga", "quadrupole_coupling_size_MHz": 19.5, "highest_NQR_line_MHz": 9.76}}}, "ground_state": {"method": "r²SCAN", "program": "dft", "energy_above_hull_meV_per_atom": 59, "magnetic_order": "none"}, "notes_on_the_results": {"notes": ["By Löwdin's projections, Ga1's p orbital along the axis of Vzz holds 0.78 electrons, and the two across it 0.71 each on average; Ga2's p orbital along the axis of Vzz holds 0.78 electrons, and the two across it 0.75 each on average; Ga3's p orbital along the axis of Vzz holds 0.83 electrons, and the two across it 0.68 each on average. These counts move charge from anions to cations, so they compare only between sites with like neighbours, and to about 0.03 electron. In our tests an imbalance of under 0.2 electron followed the gradient poorly.", "At La1, La2, La3, La4, La5, La6 and Zn, a coarser mesh of k-points may change the gradient by up to a quarter, or by 0.04 × 10²¹ V/m² where it is small.", "Where the asymmetry is near 1, Vzz's sign and axis say little."]}, "run_times": {"this_property": ["r²SCAN single point with electric field gradients, 2 runs (20 atoms): 22 s (168 k-points) and 62 s (320 k-points) on 16 vCPUs (AMD EPYC).", "r²SCAN single point (20 atoms, 168 k-points): 40 s on 16 vCPUs (AMD EPYC).", "Together these used 33 vCPU-minutes."]}}